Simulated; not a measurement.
{"formula": "Ba3Al2P4", "space_group": "Pnma", "property": "lattice thermal conductivity", "of": {"temperature_K": 300}, "method": {"name": "the phonons' Boltzmann equation with three-phonon, four-phonon and isotope scattering, and wave-like tunnelling between branches, on forces from r²SCAN+rVV10", "program": "The DFT code, phono3py 4.13 and FourPhonon 1.3, with our own scripts for the force constants", "known_error": "In our test of r²SCAN near 300 K on 44 crystals that are bonded in three dimensions, it lay typically 13% above single crystals' measured values and 50% above polycrystals', and one in ten was off by a factor of 2."}, "notes": ["The crystal is taken as perfectly ordered, and any mixing of its elements on one kind of site, as in a solid solution, would usually lower the conductivity, and greatly if their masses differ widely.", "The conductivity is a mean over directions, for the perfect lattice as it is at 0 K, whether or not that survives to this temperature.", "The force constants were fitted to the forces in 40 randomly displaced supercells, with Born charges found by perturbation theory with r²SCAN.", "The strongest bonds set the cubic forces' share, which says little of a loosely held atom.", "The carriers' medians are weighted by the heat that each mode carries, and that of the free path needn't be the product of the other two. These medians follow whichever modes still carry the heat, so more scattering can raise them.", "Branches are counted from the lowest at each wavevector.", "The phonons' mesh has 175 wavevectors, and a listed mode's share of the heat is that of all its equivalent wavevectors together. The modes nearest Γ also stand for the longer waves that the mesh misses, so their shares, and those of the lowest frequencies, depend on the mesh.", "Tunnelling between branches is in the conductivity, and is left out of the shares of the heat and of the medians.", "An element's sites are numbered in the order in which the structure lists them.", "Wavevectors q are in the reciprocal axes of the conventional cell.", "The remaining notes are on the crystal's structure and ground state.", "The gap in r²SCAN+rVV10 is typically 20 to 30% too narrow, by our tests."], "values": {"conductivity_W_per_m_K": 1.9, "conductivity_by_axis_W_per_m_K": {"a": 1.6, "b": 2.2, "c": 1.8}, "isotopically_pure_conductivity_W_per_m_K": 1.9, "conductivity_in_100_nm_grains_W_per_m_K": 1.2, "conductivity_by_axis_within_one_100_nm_grain_W_per_m_K": {"a": 0.99, "b": 1.5, "c": 0.99}, "frequency_below_which_heat_is_carried_in_100_nm_grains_cm-1": {"50%": 41, "90%": 208}, "percent_of_heat_by_the_lowest_three_branches_in_100_nm_grains": 57, "lattice_thermal_diffusivity_mm2_per_s": 1.3, "isochoric_heat_capacity_MJ_per_m3_K": 1.4, "heat_carriers": {"median_free_path_nm": 55, "median_speed_km_per_s": 2.3, "median_lifetime_ps": 23, "percent_of_heat_capacity_that_carries_half_the_heat": 0.37}, "frequency_below_which_heat_is_carried_cm-1": {"50%": 34, "90%": 121}, "percent_of_heat_by_frequency_cm-1": {"0 to 25": 22, "25 to 50": 54, "50 to 75": 7, "75 to 100": 5, "100 to 125": 3, "125 to 150": 1, "150 to 175": 1, "175 to 200": 1, "200 to 225": 1, "225 to 250": 2, "over 250": 4}, "percent_of_heat_by_branch": {"1": 19, "2": 25, "3": 29, "4": 3, "5": 3, "6": 1, "7 to 108": 21}, "modes_that_carry_the_most_heat": [{"branch": 3, "at": "q = (0, 0, 1/5)", "equivalent_wavevectors": 2, "frequency_cm-1": 27, "speed_km_per_s": 4.7, "lifetime_ps": 60, "percent_of_heat": 6.4}, {"branch": 3, "at": "q = (1/7, 0, 0)", "equivalent_wavevectors": 2, "frequency_cm-1": 29, "speed_km_per_s": 4.3, "lifetime_ps": 51, "percent_of_heat": 5.6}, {"branch": 3, "at": "q = (1/7, 0, 1/5)", "equivalent_wavevectors": 4, "frequency_cm-1": 40, "speed_km_per_s": 4.3, "lifetime_ps": 26, "percent_of_heat": 4.4}, {"branch": 3, "at": "q = (0, 1/5, 0)", "equivalent_wavevectors": 2, "frequency_cm-1": 25, "speed_km_per_s": 4.0, "lifetime_ps": 56, "percent_of_heat": 4.4}, {"branch": 2, "at": "q = (0, 1/5, 1/5)", "equivalent_wavevectors": 4, "frequency_cm-1": 21, "speed_km_per_s": 2.5, "lifetime_ps": 74, "percent_of_heat": 3.9}, {"branch": 3, "at": "q = (0, 1/5, 1/5)", "equivalent_wavevectors": 4, "frequency_cm-1": 35, "speed_km_per_s": 3.8, "lifetime_ps": 23, "percent_of_heat": 2.9}, {"branch": 1, "at": "q = (1/7, 1/5, 0)", "equivalent_wavevectors": 4, "frequency_cm-1": 22, "speed_km_per_s": 2.4, "lifetime_ps": 49, "percent_of_heat": 2.6}, {"branch": 2, "at": "q = (1/7, 0, 1/5)", "equivalent_wavevectors": 4, "frequency_cm-1": 22, "speed_km_per_s": 2.5, "lifetime_ps": 44, "percent_of_heat": 2.5}], "heat_capacity_weighted_anharmonic_linewidth_percent_of_frequency": 1.9, "cubic_forces_at_classical_thermal_displacements_percent_of_harmonic": 20, "four_phonon_percent_of_heat_carrying_phonons_scattering": 5, "tunnelling_percent_of_conductivity": 8}, "structure": {"cell": {"a": 7.264, "b": 11.532, "c": 11.602}, "sites": [["Ba", "4c", 0.0963, 0.25, 0.2341], ["Ba", "8d", 0.0784, 0.0772, 0.8614], ["Al", "8d", 0.0582, 0.125, 0.536], ["P", "4c", 0.3074, 0.25, 0.4721], ["P", "4c", 0.4096, 0.25, 0.8308], ["P", "8d", 0.1531, 0.5568, 0.6128]], "relaxed_in": "r²SCAN+rVV10", "starting_structure": "a calculated one from the Materials Project"}, "ground_state": {"method": "r²SCAN+rVV10", "program": "dft", "energy_above_hull_meV_per_atom": 0, "magnetic_order": "none"}, "notes_on_the_results": {"notes": ["The conductivity would be 5% higher without four-phonon scattering, and unchanged in the relaxation-time approximation.", "Our own correction for the longest sound waves, which phono3py's mesh samples poorly, gives 18% of the conductivity.", "The grains' walls are taken to scatter every phonon. The conductivity in grains includes 0.15 W/(m K) of tunnelling, which was calculated again with the walls' scattering added to the modes' widths. The values by axis within one grain include tunnelling.", "Tunnelling isn't calculated again for the mean values without four-phonon scattering and with one isotope of each element, but is held at 0.15 W/(m K).", "By the fitted force constants, the lowest optical mode at Γ is 45 cm⁻¹, with 96% of its kinetic energy on Ba (85% on Ba2 and 11% on Ba1); and the lowest mode of the waves that double the cell, at q = (0, 0, 1/2), is 33 cm⁻¹, moving the atoms mostly along b, with 81% of its kinetic energy on Ba (62% on Ba2 and 18% on Ba1) and 14% on P. Under 40 cm⁻¹ the fit can be off by tens of cm⁻¹, and can hide a weak instability. A mode can be low because its atoms are heavy, so these shares needn't show which atom is held most loosely.", "A separate calculation of its harmonic spectrum, by frozen waves, found no imaginary mode at its own wavevectors.", "The remaining notes are on the crystal's structure and ground state.", "An estimate puts this formula's other structure higher. It rests on a stored DFT result in the DFT code's r²SCAN, shifted by a fit to the scale of the DFT code's r²SCAN+rVV10. Only the shift depends on a structure that a learned potential relaxed."]}, "run_times": {"this_property": ["Drawing of randomly displaced supercells: 2 s on 4 vCPUs (Intel Xeon).", "r²SCAN+rVV10 single point, 44 runs: from 19 s (144 atoms, 1 k-point) to 2.2 min (180 atoms, 2×2×2 k-mesh) on 16 vCPUs (AMD EPYC), summing to 28 min.", "r²SCAN DFPT permittivity and Born charges with their ground state (36 atoms, 16 k-points, further k-points of its own for the field's response): 91 s on 16 vCPUs (AMD EPYC).", "phono3py and FourPhonon, phonon Boltzmann transport with three-phonon scattering and randomly sampled four-phonon processes, after a fit of force constants to given forces (36 atoms, 175 three-phonon q-points): 5.7 min on 16 vCPUs (Intel Xeon).", "Together these used 9.4 vCPU-hours."]}}